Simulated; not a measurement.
{"formula": "BaTiRuP2", "space_group": "I-4m2", "property": "Mössbauer parameters", "of": {"nucleus": "99Ru"}, "method": {"name": "r²SCAN", "program": "dft", "known_error": "In our tests its isomer shifts missed 11 measured ones by 0.06 mm/s on average, of a range of 1.9."}, "notes": ["The parameters are for atoms at rest. Velocities are for the γ ray of 89.4 keV. The coupling is eQVzz, for the excited level's tabulated quadrupole moment Q of +231 mb (Stone, IAEA, INDC(NDS)-0833, 2021).", "The isomer shift is against Ru metal, from the density at the nucleus by a straight line that is fitted to the measured shifts of 11 sites. Four of those are complex ions, which we calculated in salts of our own choice. We haven't compared this nucleus's calculated couplings with measured ones."], "structure": {"cell": {"a": 3.908, "c": 13.46}, "sites": [["Ba", "2a", 0, 0, 0], ["Ti", "2c", 0, 0.5, 0.25], ["Ru", "2d", 0, 0.5, 0.75], ["P", "4e", 0, 0, 0.3572]], "relaxed_in": "r²SCAN", "starting_structure": "a calculated one from the Alexandria database"}, "values": {"sites": {"Ru": {"isomer_shift_mm_per_s": -0.34, "quadrupole_coupling_mm_per_s": 0.12, "Vzz_1e21_V_per_m2": 1.6, "asymmetry": 0, "Vzz_axis": "along c"}}}, "ground_state": {"method": "r²SCAN", "program": "dft", "energy_above_hull_meV_per_atom": 71, "magnetic_order": "none"}, "notes_on_the_results": {"notes": ["By Löwdin's projections, Ru's d orbitals hold 7.40 electrons, and dxy + dx²−y² − (dxz + dyz)/2 − dz² is −0.05, with z along the axis of Vzz. These counts move charge from anions to cations, so they compare only between sites with like neighbours, and to about 0.03 electron. A positive imbalance makes Vzz more positive, but uneven p orbitals, which aren't counted, often outweigh it."]}, "run_times": {"this_property": ["r²SCAN single point with electric field gradients, 2 runs (5 atoms): 20 s (1,944 k-points) and 35 s (3,888 k-points) on 4 vCPUs (AMD EPYC).", "r²SCAN single point (5 atoms, 972 k-points): 16 s on 4 vCPUs (AMD EPYC).", "Together these used 4.7 vCPU-minutes."]}}